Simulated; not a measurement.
{"formula": "LuScS2Br2", "space_group": "Pmm2", "property": "band gap", "method": {"name": "HSE06, without phonons or spin–orbit coupling, but for the values that name the coupling", "program": "dft", "known_error": "In our tests on 150 semiconductors to which it gave 1 to 4 eV, HSE06 missed the measured gap by 0.3 eV on average, and was up to about 1 eV too narrow in ionic ones."}, "notes": ["In our tests on 16 gaps under 4 eV, HSE06 with the coupling was 0.2 eV narrower than measured on average, and it can be 1 eV narrower in an ionic crystal.", "Coordinates of k are in the reciprocal axes of the conventional cell."], "values": {"band_gap_eV": 3.21, "gap_type": "indirect", "valence_top_at": "Γ", "conduction_bottom_at": "zone-boundary point k = (0.5, 0, 0)", "least_direct_gap_eV": 3.3, "least_direct_gap_at": "Γ", "band_gap_with_spin_orbit_eV": 3.13}, "structure": {"cell": {"a": 3.84, "b": 5.181, "c": 7.977}, "sites": [["Lu", "1a", 0, 0, 0], ["Sc", "1d", 0.5, 0.5, 0.2643], ["S", "1b", 0, 0.5, 0.0465], ["S", "1c", 0.5, 0, 0.2309], ["Br", "1b", 0, 0.5, 0.4954], ["Br", "1c", 0.5, 0, 0.7559]], "relaxed_in": "r²SCAN+rVV10", "starting_structure": "a calculated one from the Open Quantum Materials Database"}, "ground_state": {"method": "r²SCAN+rVV10", "program": "dft", "energy_above_hull_meV_per_atom": 8, "band_gap_eV": 2.47, "magnetic_order": "none"}, "notes_on_the_results": {"notes": ["The gap with spin–orbit coupling is HSE06's, less the 0.08 eV that the coupling takes from the gap in r²SCAN on this structure."]}, "run_times": {"this_property": ["HSE06 single point with band energies (6 atoms, 64 k-points, bands at 1 k-point): 7 s on 16 vCPUs (AMD EPYC).", "r²SCAN single point, 2 runs (6 atoms): 9 s (60 k-points) and 17 s (240 k-points) on 4 vCPUs (Intel Xeon).", "r²SCAN single point with band energies, 2 runs (6 atoms, 60 k-points): 8 s (bands at 8 k-points) and 15 s (bands at 88 k-points) on 4 vCPUs (Intel Xeon).", "r²SCAN+SOC single point with band energies (6 atoms, 60 k-points, with a search for the band edges over many further k-points): 13 s on 16 vCPUs (Intel Xeon).", "Together these used 8.6 vCPU-minutes.", "Of these, the runs added for a study of the band edges with spin–orbit coupling (methods run: r²SCAN, r²SCAN+SOC) used 6.7 vCPU-minutes.", "A calculation may also rest on runs that weren't added for it."]}}